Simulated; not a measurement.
{"formula": "PbZnNiO4", "space_group": "Imma", "property": "Bader charges", "method": {"name": "r²SCAN+U (U = 2.4 eV on Ni), with Bader's analysis of the density", "program": "our DFT code", "known_error": "In our tests on over 100 crystals, our DFT code's and VASP's mean charges of an element differed by 0.01 e in the median, and by about 0.3 e at most, in perchlorates, where our DFT code's match a calculation with all the electrons."}, "notes": ["A Bader charge is not an oxidation state: in a salt it's usually smaller, and in an alloy it also counts how the atoms share the space.", "Our own script averages the atoms' charges, and gives any maximum of the density on a bond between two like atoms of a non-metal or metalloid to those atoms.", "The values leave out spin–orbit coupling.", "The remaining notes are on the crystal's structure and ground state.", "In our tests on oxides of divalent Mn or Ni, the gap in r²SCAN with a U was mostly too narrow, by up to 1.8 eV.", "r²SCAN+U can choose the wrong magnetic order, or give one to a crystal that really has none."], "caution": "The crystal's structure or ground state is in some doubt; see the notes after the results.", "structure": {"cell": {"a": 6.086, "b": 6.424, "c": 8.646}, "sites": [["Pb", "4a", 0, 0, 0], ["Zn", "4e", 0, 0.25, 0.6363], ["Ni", "4c", 0.25, 0.25, 0.25], ["O", "8h", 0, 0.021, 0.2462], ["O", "8i", 0.2458, 0.25, 0.009]], "relaxed_in": "r²SCAN+U (U = 2.4 eV on Ni)", "starting_structure": "a calculated one from the Alexandria database"}, "values": {"mean_charges_e": {"Pb": 2.09, "Zn": 1.33, "Ni": 1.32, "O": -1.18}, "mean_basin_volumes_Å3": {"Pb": 13.3, "Zn": 11.4, "Ni": 8.9, "O": 12.7}}, "ground_state": {"method": "r²SCAN+U", "program": "our DFT code", "energy_above_hull_meV_per_atom": 13, "magnetic_order": "antiferromagnetic"}, "notes_on_the_results": {"notes": ["The remaining notes are on the crystal's structure and ground state.", "The ground state's band edges weren't searched for again with spin–orbit coupling, so its gap with that may be too wide."]}, "run_times": {"this_property": ["Our DFT code, r²SCAN+U single point with Bader charges (28 atoms, 108 k-points, spin-polarised): 91 s on 16 vCPUs (Intel Xeon)."]}}